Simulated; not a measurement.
{"formula": "Cr4InGaC2", "space_group": "P-6m2", "property": "magnetic moments under pressure", "method": {"name": "r²SCAN, from cells of slightly less and more volume with the shape and atoms relaxed, at 0 K", "program": "dft", "known_error": "In our tests of r²SCAN on three strongly magnetic metals, the net moment's fall with pressure was within 12% of the measured one in two of them, but three times too small in YFe₂, and in 29 crystals whose d ln m/d ln V was 1 or more, another meta-GGA found no magnetic order in half, and typically differed by a factor of two in the rest."}, "notes": ["r²SCAN can give V, Cr or Mn moments that are too large, or that the real metal lacks, and may then make it far too soft. In one test, on ten metals in which a third or more of the atoms were of those elements and had at least 1 μB, three bulk moduli were 24 to 43% below the measured ones, and the rest within 18%.", "The remaining notes are on the crystal's structure and ground state.", "r²SCAN puts the magnetic metals Cr, Fe and Co too low in energy beside many of their compounds, so one that has been made can seem unstable, most of all where that element is among its competing phases.", "r²SCAN can give a metal moments that are too large, or that the real one lacks, and can choose the wrong order."], "values": {"log_moment_slope_with_log_volume": 1.34, "hydrostatic_bulk_modulus_GPa": 124}, "structure": {"cell": {"a": 3.021, "c": 12.828}, "sites": [["Cr", "2g", 0, 0, 0.3394], ["Cr", "2h", "1/3", "2/3", 0.1812], ["In", "1a", 0, 0, 0], ["Ga", "1d", "1/3", "2/3", 0.5], ["C", "2i", "2/3", "1/3", 0.2595]], "relaxed_in": "r²SCAN", "starting_structure": "a calculated one from the Open Quantum Materials Database"}, "ground_state": {"method": "r²SCAN", "program": "dft", "energy_above_hull_meV_per_atom": 9, "magnetic_order": "ferrimagnetic"}, "notes_on_the_results": {"notes": ["With 2% less and more volume (steps of 0.02 in ln V), and the shape and atoms relaxed, in the same magnetic order, the pressure changes by +2.55 and −2.42 GPa, which is a bulk modulus of 124 GPa. Each 1% of volume changes a by 0.32% and c by 0.37%.", "The integral of the spin density's size, which is 1.25 μB per atom, changes by −2.84% when squeezed and by +2.51% when stretched, so d ln m/d ln V is 1.34. The net moment changes by −0.081 and +0.031 μB per formula unit."]}, "run_times": {"this_property": ["r²SCAN relaxation in a fixed cell, 5 runs (8 atoms, 1,024 k-points, spin-polarised): from 16 s (3 steps) to 57 s (4 steps) on 16 vCPUs (Intel Xeon), summing to 2.8 min."]}}